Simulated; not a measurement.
{"material": "amorphous Sc₀.₈Nb₀.₂O₁.₇ on 4H-SiC", "family": "amorphous insulators on GaN and silicon carbide", "design": {"channel": "4H-SiC", "host": "Sc", "guest": "Nb", "share": 0.2, "nitrogen": 0}, "what": "one periodic stack of amorphous Sc₀.₈Nb₀.₂O₁.₇ and 4H-SiC(0001), with two interfaces", "formula": "Nb7Sc29C120H24O73Si120", "method": "Quenched from the melt with the learned potential PET-MAD, and partly relaxed in r²SCAN with the channel's inner planes held. The barriers use this stack's line-up, HSE06 edges for the channel, and dielectric-dependent PBE0 edges for the vibrating glass. The channel is two mirrored halves, whose backs are capped with hydrogen and face each other across a gap.", "check_against_measurements": {"summary": "Barriers for holes were compared with 18 photoemission values from three groups, mostly of simple oxides on GaN. A change of insulator within one group's values was 0.63 eV off, against 1.03 eV for predicting no change, but among the metal oxides alone it was hardly better than predicting no change. Barriers for electrons failed the same check (1.6 eV off, no better than no change), and oxynitrides, the interface's own dipole and the other properties are unchecked.", "properties": {"barrier for holes": {"bar": "missed, with an error in a change of 0.63 eV, where 0.5 was allowed and predicting no change gives 1.03", "least_change_taken_as_resolved": "0.65 eV"}}, "failed": {"barrier for electrons": "an error in a change of 1.63 eV, against a bar of 0.50 and 1.60 for predicting no change"}}, "known_limit": "Against 12 measured cases on GaN and SiC, ten of this method's conduction edges were within about 0.8 eV, as often high as low. MgO's was about 3 eV too low, and that of an oxide of Al and Ti 1.5 eV too high. So a change in the barrier for electrons between insulators was no better than predicting none.", "caveats": ["By our own rule, a cell is partly crystallised if its cations' strongest Bragg peak is over half a perfect crystal's. Glassy ones have 0.15 to 0.4 of it, and some lie between.", "The hybrid's gaps of these glasses can miss those of real films by about 2 eV either way. Silica's is 9.9 eV against a measured 8.9 (Afanas'ev and Stesmans, 2000), and MgO's barriers on GaN are 2.3 eV for holes and 0.1 for electrons, against a measured 1.2 and 2.8 (Supardan and colleagues, 2019)."], "quench_ps": 13.8, "partly_crystallised": false, "strongest_bragg_peak_of_the_cations": 0.438, "barriers_ev": {"electrons": -0.102, "holes": 2.537}, "r2scan_gap_at_one_k_point_ev": 1.264, "largest_force_left_ev_angstrom": 0.041, "structure_from_learned_potential": {"lattice_angstrom": [[9.228, 5.328, 0.0], [-9.228, 5.328, 0.0], [0.0, 0.0, 46.139]], "sites_fractional": [["Si", 0.0031, 0.5042, 0.5949], ["Si", 0.169, 0.835, 0.5949], ["Si", 0.0027, 0.0038, 0.5939], ["Si", 0.1694, 0.3359, 0.5935], ["Si", 0.3357, 0.6694, 0.5922], ["Si", 0.3346, 0.1682, 0.5939], ["Si", 0.5002, 0.5019, 0.5942], ["Si", 0.6683, 0.8357, 0.5932], ["Si", 0.5043, 0.0035, 0.5939], ["Si", 0.6674, 0.3371, 0.5951], ["Si", 0.8357, 0.6687, 0.5947], ["Si", 0.8362, 0.1717, 0.5945], ["C", 0.1685, 0.6691, 0.5805], ["C", 0.3354, 0.0013, 0.5807], ["C", 0.1689, 0.1692, 0.5801], ["C", 0.3356, 0.5022, 0.5799], ["C", 0.5026, 0.8364, 0.5798], ["C", 0.5006, 0.3361, 0.5807], ["C", 0.6682, 0.6678, 0.5807], ["C", 0.8344, 0.0032, 0.5805], ["C", 0.6692, 0.1709, 0.5808], ["C", 0.8357, 0.5026, 0.581], ["C", 0.002, 0.8348, 0.5808], ["C", 0.0026, 0.3371, 0.5807], ["Si", 0.1665, 0.667, 0.5395], ["Si", 0.3334, 0.0001, 0.5397], ["Si", 0.167, 0.167, 0.5394], ["Si", 0.3337, 0.5, 0.5392], ["Si", 0.5006, 0.8341, 0.5391], ["Si", 0.5001, 0.3339, 0.5397], ["Si", 0.667, 0.6666, 0.5395], ["Si", 0.8334, 0.0006, 0.5396], ["Si", 0.6671, 0.1676, 0.5397], ["Si", 0.8337, 0.5004, 0.5399], ["Si", 0.0003, 0.8333, 0.5398], ["Si", 0.0001, 0.334, 0.5397], ["C", 0.1667, 0.5, 0.5259], ["C", 0.3333, 0.8333, 0.5259], ["C", 0.1667, 1.0, 0.5259], ["C", 0.3333, 0.3333, 0.5259], ["C", 0.5, 0.6667, 0.5259], ["C", 0.5, 0.1667, 0.5259], ["C", 0.6667, 0.5, 0.5259], ["C", 0.8333, 0.8333, 0.5259], ["C", 0.6667, 1.0, 0.5259], ["C", 0.8333, 0.3333, 0.5259], ["C", 0.0, 0.6667, 0.5259], ["C", 0.0, 0.1667, 0.5259], ["Si", 0.1667, 0.5, 0.4848], ["Si", 0.3333, 0.8333, 0.4848], ["Si", 0.1667, 1.0, 0.4848], ["Si", 0.3333, 0.3333, 0.4848], ["Si", 0.5, 0.6667, 0.4848], ["Si", 0.5, 0.1667, 0.4848], ["Si", 0.6667, 0.5, 0.4848], ["Si", 0.8333, 0.8333, 0.4848], ["Si", 0.6667, 1.0, 0.4848], ["Si", 0.8333, 0.3333, 0.4848], ["Si", 0.0, 0.6667, 0.4848], ["Si", 0.0, 0.1667, 0.4848], ["C", 0.1667, 0.6667, 0.4711], ["C", 0.3333, 0.0, 0.4711], ["C", 0.1667, 0.1667, 0.4711], ["C", 0.3333, 0.5, 0.4711], ["C", 0.5, 0.8333, 0.4711], ["C", 0.5, 0.3333, 0.4711], ["C", 0.6667, 0.6667, 0.4711], ["C", 0.8333, 0.0, 0.4711], ["C", 0.6667, 0.1667, 0.4711], ["C", 0.8333, 0.5, 0.4711], ["C", 0.0, 0.8333, 0.4711], ["C", 0.0, 0.3333, 0.4711], ["Si", 0.1667, 0.6667, 0.4302], ["Si", 0.3333, 0.0, 0.4302], ["Si", 0.1667, 0.1667, 0.4302], ["Si", 0.3333, 0.5, 0.4302], ["Si", 0.5, 0.8333, 0.4302], ["Si", 0.5, 0.3333, 0.4302], ["Si", 0.6667, 0.6667, 0.4302], ["Si", 0.8333, 0.0, 0.4302], ["Si", 0.6667, 0.1667, 0.4302], ["Si", 0.8333, 0.5, 0.4302], ["Si", 0.0, 0.8333, 0.4302], ["Si", 0.0, 0.3333, 0.4302], ["C", 1.0, 0.5, 0.4167], ["C", 0.1667, 0.8333, 0.4167], ["C", 0.0, 0.0, 0.4167], ["C", 0.1667, 0.3333, 0.4167], ["C", 0.3333, 0.6667, 0.4167], ["C", 0.3333, 0.1667, 0.4167], ["C", 0.5, 0.5, 0.4167], ["C", 0.6667, 0.8333, 0.4167], ["C", 0.5, 1.0, 0.4167], ["C", 0.6667, 0.3333, 0.4167], ["C", 0.8333, 0.6667, 0.4167], ["C", 0.8333, 0.1667, 0.4167], ["Si", 1.0, 0.5, 0.3757], ["Si", 0.1667, 0.8333, 0.3757], ["Si", 0.0, 0.0, 0.3757], ["Si", 0.1667, 0.3333, 0.3757], ["Si", 0.3333, 0.6667, 0.3757], ["Si", 0.3333, 0.1667, 0.3757], ["Si", 0.5, 0.5, 0.3757], ["Si", 0.6667, 0.8333, 0.3757], ["Si", 0.5, 1.0, 0.3757], ["Si", 0.6667, 0.3333, 0.3757], ["Si", 0.8333, 0.6667, 0.3757], ["Si", 0.8333, 0.1667, 0.3757], ["C", 0.1667, 0.6667, 0.362], ["C", 0.3333, 0.0, 0.362], ["C", 0.1667, 0.1667, 0.362], ["C", 0.3333, 0.5, 0.362], ["C", 0.5, 0.8333, 0.362], ["C", 0.5, 0.3333, 0.362], ["C", 0.6667, 0.6667, 0.362], ["C", 0.8333, 0.0, 0.362], ["C", 0.6667, 0.1667, 0.362], ["C", 0.8333, 0.5, 0.362], ["C", 0.0, 0.8333, 0.362], ["C", 0.0, 0.3333, 0.362], ["H", 0.1667, 0.6667, 0.3388], ["H", 0.3333, 0.0, 0.3388], ["H", 0.1667, 0.1667, 0.3388], ["H", 0.3333, 0.5, 0.3388], ["H", 0.5, 0.8333, 0.3388], ["H", 0.5, 0.3333, 0.3388], ["H", 0.6667, 0.6667, 0.3388], ["H", 0.8333, 0.0, 0.3388], ["H", 0.6667, 0.1667, 0.3388], ["H", 0.8333, 0.5, 0.3388], ["H", 0.0, 0.8333, 0.3388], ["H", 0.0, 0.3333, 0.3388], ["Si", 0.9982, 0.5032, 0.9993], ["Si", 0.167, 0.8354, 0.9987], ["Si", 0.9968, 0.9977, 0.9995], ["Si", 0.166, 0.3341, 0.0002], ["Si", 0.3322, 0.6682, 0.9986], ["Si", 0.3327, 0.1675, 0.9999], ["Si", 0.4989, 0.5002, 0.999], ["Si", 0.6659, 0.8321, 0.9991], ["Si", 0.4992, 0.0028, 0.9996], ["Si", 0.6677, 0.3368, 0.999], ["Si", 0.832, 0.6669, 0.9988], ["Si", 0.8292, 0.1642, 0.0003], ["C", 0.1662, 0.6684, 0.0127], ["C", 0.3323, 0.0005, 0.0135], ["C", 0.1647, 0.1663, 0.0131], ["C", 0.3322, 0.5016, 0.0134], ["C", 0.4995, 0.8345, 0.0125], ["C", 0.4999, 0.334, 0.0131], ["C", 0.6659, 0.6668, 0.0131], ["C", 0.8315, 0.9991, 0.0135], ["C", 0.6657, 0.1688, 0.0135], ["C", 0.8326, 0.5015, 0.0133], ["C", 0.9996, 0.8328, 0.0131], ["C", 0.9976, 0.3338, 0.0128], ["Si", 0.1666, 0.6671, 0.054], ["Si", 0.333, 0.9999, 0.0544], ["Si", 0.1664, 0.1665, 0.0543], ["Si", 0.3333, 0.5006, 0.0542], ["Si", 0.4998, 0.8333, 0.054], ["Si", 0.5002, 0.3335, 0.0542], ["Si", 0.6666, 0.6667, 0.0541], ["Si", 0.8329, 0.9996, 0.0544], ["Si", 0.6664, 0.1672, 0.0544], ["Si", 0.8331, 0.5003, 0.0543], ["Si", 1.0, 0.833, 0.0542], ["Si", 0.9995, 0.3336, 0.0542], ["C", 0.1667, 0.5, 0.0681], ["C", 0.3333, 0.8333, 0.0681], ["C", 0.1667, 1.0, 0.0681], ["C", 0.3333, 0.3333, 0.0681], ["C", 0.5, 0.6667, 0.0681], ["C", 0.5, 0.1667, 0.0681], ["C", 0.6667, 0.5, 0.0681], ["C", 0.8333, 0.8333, 0.0681], ["C", 0.6667, 1.0, 0.0681], ["C", 0.8333, 0.3333, 0.0681], ["C", 0.0, 0.6667, 0.0681], ["C", 0.0, 0.1667, 0.0681], ["Si", 0.1667, 0.5, 0.1091], ["Si", 0.3333, 0.8333, 0.1091], ["Si", 0.1667, 1.0, 0.1091], ["Si", 0.3333, 0.3333, 0.1091], ["Si", 0.5, 0.6667, 0.1091], ["Si", 0.5, 0.1667, 0.1091], ["Si", 0.6667, 0.5, 0.1091], ["Si", 0.8333, 0.8333, 0.1091], ["Si", 0.6667, 1.0, 0.1091], ["Si", 0.8333, 0.3333, 0.1091], ["Si", 0.0, 0.6667, 0.1091], ["Si", 0.0, 0.1667, 0.1091], ["C", 0.1667, 0.6667, 0.1228], ["C", 0.3333, 0.0, 0.1228], ["C", 0.1667, 0.1667, 0.1228], ["C", 0.3333, 0.5, 0.1228], ["C", 0.5, 0.8333, 0.1228], ["C", 0.5, 0.3333, 0.1228], ["C", 0.6667, 0.6667, 0.1228], ["C", 0.8333, 0.0, 0.1228], ["C", 0.6667, 0.1667, 0.1228], ["C", 0.8333, 0.5, 0.1228], ["C", 0.0, 0.8333, 0.1228], ["C", 0.0, 0.3333, 0.1228], ["Si", 0.1667, 0.6667, 0.1637], ["Si", 0.3333, 0.0, 0.1637], ["Si", 0.1667, 0.1667, 0.1637], ["Si", 0.3333, 0.5, 0.1637], ["Si", 0.5, 0.8333, 0.1637], ["Si", 0.5, 0.3333, 0.1637], ["Si", 0.6667, 0.6667, 0.1637], ["Si", 0.8333, 0.0, 0.1637], ["Si", 0.6667, 0.1667, 0.1637], ["Si", 0.8333, 0.5, 0.1637], ["Si", 0.0, 0.8333, 0.1637], ["Si", 0.0, 0.3333, 0.1637], ["C", 1.0, 0.5, 0.1772], ["C", 0.1667, 0.8333, 0.1772], ["C", 0.0, 0.0, 0.1772], ["C", 0.1667, 0.3333, 0.1772], ["C", 0.3333, 0.6667, 0.1772], ["C", 0.3333, 0.1667, 0.1772], ["C", 0.5, 0.5, 0.1772], ["C", 0.6667, 0.8333, 0.1772], ["C", 0.5, 1.0, 0.1772], ["C", 0.6667, 0.3333, 0.1772], ["C", 0.8333, 0.6667, 0.1772], ["C", 0.8333, 0.1667, 0.1772], ["Si", 1.0, 0.5, 0.2183], ["Si", 0.1667, 0.8333, 0.2183], ["Si", 0.0, 0.0, 0.2183], ["Si", 0.1667, 0.3333, 0.2183], ["Si", 0.3333, 0.6667, 0.2183], ["Si", 0.3333, 0.1667, 0.2183], ["Si", 0.5, 0.5, 0.2183], ["Si", 0.6667, 0.8333, 0.2183], ["Si", 0.5, 1.0, 0.2183], ["Si", 0.6667, 0.3333, 0.2183], ["Si", 0.8333, 0.6667, 0.2183], ["Si", 0.8333, 0.1667, 0.2183], ["C", 0.1667, 0.6667, 0.232], ["C", 0.3333, 0.0, 0.232], ["C", 0.1667, 0.1667, 0.232], ["C", 0.3333, 0.5, 0.232], ["C", 0.5, 0.8333, 0.232], ["C", 0.5, 0.3333, 0.232], ["C", 0.6667, 0.6667, 0.232], ["C", 0.8333, 0.0, 0.232], ["C", 0.6667, 0.1667, 0.232], ["C", 0.8333, 0.5, 0.232], ["C", 0.0, 0.8333, 0.232], ["C", 0.0, 0.3333, 0.232], ["H", 0.1667, 0.6667, 0.2551], ["H", 0.3333, 0.0, 0.2551], ["H", 0.1667, 0.1667, 0.2551], ["H", 0.3333, 0.5, 0.2551], ["H", 0.5, 0.8333, 0.2551], ["H", 0.5, 0.3333, 0.2551], ["H", 0.6667, 0.6667, 0.2551], ["H", 0.8333, 0.0, 0.2551], ["H", 0.6667, 0.1667, 0.2551], ["H", 0.8333, 0.5, 0.2551], ["H", 0.0, 0.8333, 0.2551], ["H", 0.0, 0.3333, 0.2551], ["O", 0.2754, 0.1065, 0.683], ["Sc", 0.477, 0.2027, 0.7109], ["O", 0.8711, 0.3631, 0.9087], ["O", 0.6701, 0.3421, 0.9632], ["O", 0.454, 0.3619, 0.8516], ["O", 0.6626, 0.8273, 0.6293], ["Sc", 0.0435, 0.365, 0.8827], ["O", 0.8019, 0.1673, 0.7908], ["O", 0.3006, 0.8187, 0.8955], ["O", 0.2333, 0.0125, 0.8534], ["Nb", 0.7147, 0.7776, 0.8232], ["O", 0.0129, 0.5131, 0.6306], ["O", 0.8335, 0.6703, 0.6309], ["Sc", 0.4466, 0.497, 0.7184], ["O", 0.5274, 0.0913, 0.8568], ["O", 0.331, 0.1598, 0.9643], ["O", 0.4064, 0.475, 0.9024], ["O", 0.1113, 0.2602, 0.6819], ["O", 0.1748, 0.3401, 0.629], ["Sc", 0.6785, 0.8351, 0.7103], ["Sc", 0.2826, 0.2787, 0.6603], ["O", 0.6479, 0.6535, 0.8532], ["Sc", 0.2564, 0.2002, 0.8404], ["Sc", 0.8743, 0.4213, 0.7113], ["Sc", 0.95, 0.1496, 0.7087], ["O", 0.6743, 0.261, 0.7352], ["O", 0.8423, 0.9654, 0.8365], ["Sc", 0.7028, 0.2348, 0.8805], ["O", 0.827, 0.522, 0.682], ["O", 0.1737, 0.8429, 0.9627], ["O", 0.5058, 0.9719, 0.7659], ["O", 0.1642, 0.4992, 0.9163], ["O", 0.9996, 0.0035, 0.6287], ["Sc", 0.8594, 0.8583, 0.6547], ["O", 0.0533, 0.0641, 0.7319], ["O", 0.7484, 0.9258, 0.9078], ["O", 0.268, 0.3849, 0.7475], ["O", 0.327, 0.6658, 0.9628], ["Nb", 0.4894, 0.6804, 0.6554], ["O", 0.9996, 0.6655, 0.9152], ["O", 0.331, 0.0994, 0.9104], ["O", 0.3502, 0.5448, 0.6828], ["O", 0.508, 0.0167, 0.9641], ["Sc", 0.3324, 0.4995, 0.9414], ["Nb", 0.1313, 0.4392, 0.7611], ["O", 0.8096, 0.9846, 0.6809], ["Sc", 0.0196, 0.3531, 0.6561], ["O", 0.8971, 0.5636, 0.7463], ["Sc", 0.1557, 0.9989, 0.9392], ["Sc", 0.9555, 0.1962, 0.8228], ["O", 0.7974, 0.769, 0.7338], ["O", 0.9685, 0.3204, 0.7394], ["O", 0.6628, 0.3494, 0.63], ["Sc", 0.6641, 0.4911, 0.6577], ["Sc", 0.9317, 0.0339, 0.8853], ["O", 0.4887, 0.4978, 0.9641], ["Sc", 0.6817, 0.076, 0.6621], ["Nb", 0.5583, 0.4848, 0.8838], ["O", 0.8722, 0.2646, 0.8533], ["Sc", 0.2846, 0.6872, 0.7035], ["O", 0.6497, 0.6779, 0.6781], ["Sc", 0.8193, 0.5171, 0.93], ["Nb", 0.361, 0.9983, 0.8794], ["O", 0.3539, 0.6727, 0.6279], ["Sc", 0.6637, 0.9954, 0.9384], ["Sc", 0.9857, 0.3288, 0.9422], ["O", 0.333, 0.1645, 0.6294], ["O", 0.0969, 0.2279, 0.8564], ["O", 0.7977, 0.7035, 0.7961], ["O", 0.9922, 0.9856, 0.9641], ["O", 0.1638, 0.3389, 0.9643], ["O", 0.1589, 0.1692, 0.8013], ["O", 0.4809, 0.3764, 0.6886], ["O", 0.5574, 0.7592, 0.8017], ["O", 0.6731, 0.838, 0.9634], ["Sc", 0.3457, 0.9999, 0.6555], ["O", 0.8284, 0.6652, 0.9635], ["O", 0.4844, 0.702, 0.7319], ["Sc", 0.5077, 0.1867, 0.9386], ["O", 0.5292, 0.105, 0.6818], ["O", 0.0933, 0.4001, 0.7987], ["O", 0.997, 0.2067, 0.9095], ["O", 0.5107, 0.0053, 0.6294], ["Sc", 0.1419, 0.957, 0.7093], ["Sc", 0.2072, 0.1681, 0.7608], ["O", 0.8413, 0.183, 0.6301], ["O", 0.319, 0.0943, 0.74], ["O", 0.2312, 0.6409, 0.7522], ["O", 0.4978, 0.5091, 0.6308], ["O", 0.9937, 0.5048, 0.9635], ["O", 0.2355, 0.8305, 0.6892], ["O", 0.0837, 0.5391, 0.6897], ["O", 0.0032, 0.9337, 0.9085], ["O", 0.9893, 0.8304, 0.681], ["O", 0.8489, 0.2522, 0.6852], ["Nb", 0.769, 0.6217, 0.7572], ["O", 0.7504, 0.0223, 0.7344], ["Sc", 0.4423, 0.7685, 0.7693], ["Sc", 0.0297, 0.6765, 0.6633], ["Sc", 0.8163, 0.8088, 0.9334], ["O", 0.1744, 0.832, 0.6305], ["O", 0.5103, 0.8322, 0.6798], ["O", 0.5877, 0.0908, 0.9114], ["O", 0.7189, 0.6255, 0.9085], ["Nb", 0.6922, 0.1231, 0.7584], ["Sc", 0.1734, 0.6891, 0.9304], ["O", 0.6141, 0.3522, 0.9004], ["O", 0.5816, 0.4807, 0.7473], ["O", 0.8227, 0.1576, 0.9643]]}, "structure_after_r2scan": {"lattice_angstrom": [[9.228, 5.328, 0.0], [-9.228, 5.328, 0.0], [0.0, 0.0, 46.139]], "sites_fractional": [["Si", 0.0017, 0.502, 0.5949], ["Si", 0.1675, 0.8328, 0.5949], ["Si", 0.0019, 0.002, 0.5941], ["Si", 0.1683, 0.3338, 0.5936], ["Si", 0.3345, 0.6676, 0.5923], ["Si", 0.3338, 0.1663, 0.5939], ["Si", 0.4991, 0.5001, 0.594], ["Si", 0.667, 0.8337, 0.5932], ["Si", 0.5033, 0.0015, 0.5939], ["Si", 0.6663, 0.3349, 0.5951], ["Si", 0.8347, 0.6664, 0.5946], ["Si", 0.8347, 0.1692, 0.5945], ["C", 0.1675, 0.6673, 0.5807], ["C", 0.3344, 0.9995, 0.5809], ["C", 0.168, 0.1674, 0.5803], ["C", 0.3343, 0.5006, 0.5801], ["C", 0.5016, 0.8346, 0.58], ["C", 0.4998, 0.3343, 0.5808], ["C", 0.6675, 0.6664, 0.5809], ["C", 0.8336, 0.0012, 0.5808], ["C", 0.6682, 0.1691, 0.5809], ["C", 0.8347, 0.5007, 0.5811], ["C", 0.001, 0.8333, 0.581], ["C", 0.0015, 0.3351, 0.5809], ["Si", 0.1664, 0.6667, 0.5395], ["Si", 0.3333, 0.9997, 0.5397], ["Si", 0.1668, 0.1666, 0.5394], ["Si", 0.3335, 0.4997, 0.5392], ["Si", 0.5004, 0.8338, 0.5391], ["Si", 0.4999, 0.3336, 0.5396], ["Si", 0.6669, 0.6663, 0.5395], ["Si", 0.8332, 0.0002, 0.5396], ["Si", 0.667, 0.1673, 0.5397], ["Si", 0.8336, 0.5, 0.5399], ["Si", 0.0002, 0.833, 0.5398], ["Si", 1.0, 0.3336, 0.5397], ["C", 0.1667, 0.5, 0.5259], ["C", 0.3333, 0.8333, 0.5259], ["C", 0.1667, 1.0, 0.5259], ["C", 0.3333, 0.3333, 0.5259], ["C", 0.5, 0.6667, 0.5259], ["C", 0.5, 0.1667, 0.5259], ["C", 0.6667, 0.5, 0.5259], ["C", 0.8333, 0.8333, 0.5259], ["C", 0.6667, 1.0, 0.5259], ["C", 0.8333, 0.3333, 0.5259], ["C", 0.0, 0.6667, 0.5259], ["C", 0.0, 0.1667, 0.5259], ["Si", 0.1667, 0.5, 0.4848], ["Si", 0.3333, 0.8333, 0.4848], ["Si", 0.1667, 1.0, 0.4848], ["Si", 0.3333, 0.3333, 0.4848], ["Si", 0.5, 0.6667, 0.4848], ["Si", 0.5, 0.1667, 0.4848], ["Si", 0.6667, 0.5, 0.4848], ["Si", 0.8333, 0.8333, 0.4848], ["Si", 0.6667, 1.0, 0.4848], ["Si", 0.8333, 0.3333, 0.4848], ["Si", 0.0, 0.6667, 0.4848], ["Si", 0.0, 0.1667, 0.4848], ["C", 0.1667, 0.6667, 0.4711], ["C", 0.3333, 0.0, 0.4711], ["C", 0.1667, 0.1667, 0.4711], ["C", 0.3333, 0.5, 0.4711], ["C", 0.5, 0.8333, 0.4711], ["C", 0.5, 0.3333, 0.4711], ["C", 0.6667, 0.6667, 0.4711], ["C", 0.8333, 0.0, 0.4711], ["C", 0.6667, 0.1667, 0.4711], ["C", 0.8333, 0.5, 0.4711], ["C", 0.0, 0.8333, 0.4711], ["C", 0.0, 0.3333, 0.4711], ["Si", 0.1667, 0.6667, 0.4302], ["Si", 0.3333, 0.0, 0.4302], ["Si", 0.1667, 0.1667, 0.4302], ["Si", 0.3333, 0.5, 0.4302], ["Si", 0.5, 0.8333, 0.4302], ["Si", 0.5, 0.3333, 0.4302], ["Si", 0.6667, 0.6667, 0.4302], ["Si", 0.8333, 0.0, 0.4302], ["Si", 0.6667, 0.1667, 0.4302], ["Si", 0.8333, 0.5, 0.4302], ["Si", 0.0, 0.8333, 0.4302], ["Si", 0.0, 0.3333, 0.4302], ["C", 1.0, 0.5, 0.4167], ["C", 0.1667, 0.8333, 0.4167], ["C", 0.0, 0.0, 0.4167], ["C", 0.1667, 0.3333, 0.4167], ["C", 0.3333, 0.6667, 0.4167], ["C", 0.3333, 0.1667, 0.4167], ["C", 0.5, 0.5, 0.4167], ["C", 0.6667, 0.8333, 0.4167], ["C", 0.5, 1.0, 0.4167], ["C", 0.6667, 0.3333, 0.4167], ["C", 0.8333, 0.6667, 0.4167], ["C", 0.8333, 0.1667, 0.4167], ["Si", 1.0, 0.5, 0.3757], ["Si", 0.1667, 0.8333, 0.3757], ["Si", 0.0, 0.0, 0.3757], ["Si", 0.1667, 0.3333, 0.3757], ["Si", 0.3333, 0.6667, 0.3757], ["Si", 0.3333, 0.1667, 0.3757], ["Si", 0.5, 0.5, 0.3757], ["Si", 0.6667, 0.8333, 0.3757], ["Si", 0.5, 1.0, 0.3757], ["Si", 0.6667, 0.3333, 0.3757], ["Si", 0.8333, 0.6667, 0.3757], ["Si", 0.8333, 0.1667, 0.3757], ["C", 0.1667, 0.6667, 0.362], ["C", 0.3333, 0.0, 0.362], ["C", 0.1667, 0.1667, 0.362], ["C", 0.3333, 0.5, 0.362], ["C", 0.5, 0.8333, 0.362], ["C", 0.5, 0.3333, 0.362], ["C", 0.6667, 0.6667, 0.362], ["C", 0.8333, 0.0, 0.362], ["C", 0.6667, 0.1667, 0.362], ["C", 0.8333, 0.5, 0.362], ["C", 0.0, 0.8333, 0.362], ["C", 0.0, 0.3333, 0.362], ["H", 0.1667, 0.6667, 0.3388], ["H", 0.3333, 0.0, 0.3388], ["H", 0.1667, 0.1667, 0.3388], ["H", 0.3333, 0.5, 0.3388], ["H", 0.5, 0.8333, 0.3388], ["H", 0.5, 0.3333, 0.3388], ["H", 0.6667, 0.6667, 0.3388], ["H", 0.8333, 0.0, 0.3388], ["H", 0.6667, 0.1667, 0.3388], ["H", 0.8333, 0.5, 0.3388], ["H", 0.0, 0.8333, 0.3388], ["H", 0.0, 0.3333, 0.3388], ["Si", 0.9977, 0.5003, 0.9994], ["Si", 0.1662, 0.8332, 0.9989], ["Si", 0.9964, 0.9959, 0.0], ["Si", 0.1664, 0.3323, 0.0007], ["Si", 0.3316, 0.6661, 0.9989], ["Si", 0.3324, 0.1658, 0.0004], ["Si", 0.4987, 0.4987, 0.9995], ["Si", 0.6654, 0.8304, 0.9997], ["Si", 0.4988, 0.0011, 0.0002], ["Si", 0.667, 0.3345, 0.9994], ["Si", 0.832, 0.6647, 0.9992], ["Si", 0.8286, 0.1619, 0.0007], ["C", 0.1655, 0.6664, 0.0126], ["C", 0.3318, 0.9986, 0.0136], ["C", 0.1646, 0.1646, 0.0133], ["C", 0.3323, 0.5002, 0.0136], ["C", 0.4988, 0.8327, 0.0126], ["C", 0.4996, 0.3326, 0.0133], ["C", 0.6659, 0.6652, 0.0132], ["C", 0.8312, 0.9975, 0.0137], ["C", 0.6656, 0.1671, 0.0137], ["C", 0.8325, 0.4996, 0.0133], ["C", 0.9992, 0.8311, 0.0133], ["C", 0.9975, 0.3318, 0.0128], ["Si", 0.1664, 0.6667, 0.054], ["Si", 0.3328, 0.9994, 0.0544], ["Si", 0.1663, 0.1661, 0.0544], ["Si", 0.3333, 0.5003, 0.0544], ["Si", 0.4996, 0.8329, 0.0541], ["Si", 0.5001, 0.3332, 0.0543], ["Si", 0.6666, 0.6664, 0.0542], ["Si", 0.8329, 0.9993, 0.0545], ["Si", 0.6664, 0.1669, 0.0545], ["Si", 0.8331, 0.4999, 0.0543], ["Si", 0.9999, 0.8326, 0.0542], ["Si", 0.9994, 0.3331, 0.0543], ["C", 0.1667, 0.5, 0.0681], ["C", 0.3333, 0.8333, 0.0681], ["C", 0.1667, 1.0, 0.0681], ["C", 0.3333, 0.3333, 0.0681], ["C", 0.5, 0.6667, 0.0681], ["C", 0.5, 0.1667, 0.0681], ["C", 0.6667, 0.5, 0.0681], ["C", 0.8333, 0.8333, 0.0681], ["C", 0.6667, 1.0, 0.0681], ["C", 0.8333, 0.3333, 0.0681], ["C", 0.0, 0.6667, 0.0681], ["C", 0.0, 0.1667, 0.0681], ["Si", 0.1667, 0.5, 0.1091], ["Si", 0.3333, 0.8333, 0.1091], ["Si", 0.1667, 1.0, 0.1091], ["Si", 0.3333, 0.3333, 0.1091], ["Si", 0.5, 0.6667, 0.1091], ["Si", 0.5, 0.1667, 0.1091], ["Si", 0.6667, 0.5, 0.1091], ["Si", 0.8333, 0.8333, 0.1091], ["Si", 0.6667, 1.0, 0.1091], ["Si", 0.8333, 0.3333, 0.1091], ["Si", 0.0, 0.6667, 0.1091], ["Si", 0.0, 0.1667, 0.1091], ["C", 0.1667, 0.6667, 0.1228], ["C", 0.3333, 0.0, 0.1228], ["C", 0.1667, 0.1667, 0.1228], ["C", 0.3333, 0.5, 0.1228], ["C", 0.5, 0.8333, 0.1228], ["C", 0.5, 0.3333, 0.1228], ["C", 0.6667, 0.6667, 0.1228], ["C", 0.8333, 0.0, 0.1228], ["C", 0.6667, 0.1667, 0.1228], ["C", 0.8333, 0.5, 0.1228], ["C", 0.0, 0.8333, 0.1228], ["C", 0.0, 0.3333, 0.1228], ["Si", 0.1667, 0.6667, 0.1637], ["Si", 0.3333, 0.0, 0.1637], ["Si", 0.1667, 0.1667, 0.1637], ["Si", 0.3333, 0.5, 0.1637], ["Si", 0.5, 0.8333, 0.1637], ["Si", 0.5, 0.3333, 0.1637], ["Si", 0.6667, 0.6667, 0.1637], ["Si", 0.8333, 0.0, 0.1637], ["Si", 0.6667, 0.1667, 0.1637], ["Si", 0.8333, 0.5, 0.1637], ["Si", 0.0, 0.8333, 0.1637], ["Si", 0.0, 0.3333, 0.1637], ["C", 1.0, 0.5, 0.1772], ["C", 0.1667, 0.8333, 0.1772], ["C", 0.0, 0.0, 0.1772], ["C", 0.1667, 0.3333, 0.1772], ["C", 0.3333, 0.6667, 0.1772], ["C", 0.3333, 0.1667, 0.1772], ["C", 0.5, 0.5, 0.1772], ["C", 0.6667, 0.8333, 0.1772], ["C", 0.5, 1.0, 0.1772], ["C", 0.6667, 0.3333, 0.1772], ["C", 0.8333, 0.6667, 0.1772], ["C", 0.8333, 0.1667, 0.1772], ["Si", 1.0, 0.5, 0.2183], ["Si", 0.1667, 0.8333, 0.2183], ["Si", 0.0, 0.0, 0.2183], ["Si", 0.1667, 0.3333, 0.2183], ["Si", 0.3333, 0.6667, 0.2183], ["Si", 0.3333, 0.1667, 0.2183], ["Si", 0.5, 0.5, 0.2183], ["Si", 0.6667, 0.8333, 0.2183], ["Si", 0.5, 1.0, 0.2183], ["Si", 0.6667, 0.3333, 0.2183], ["Si", 0.8333, 0.6667, 0.2183], ["Si", 0.8333, 0.1667, 0.2183], ["C", 0.1667, 0.6667, 0.232], ["C", 0.3333, 0.0, 0.232], ["C", 0.1667, 0.1667, 0.232], ["C", 0.3333, 0.5, 0.232], ["C", 0.5, 0.8333, 0.232], ["C", 0.5, 0.3333, 0.232], ["C", 0.6667, 0.6667, 0.232], ["C", 0.8333, 0.0, 0.232], ["C", 0.6667, 0.1667, 0.232], ["C", 0.8333, 0.5, 0.232], ["C", 0.0, 0.8333, 0.232], ["C", 0.0, 0.3333, 0.232], ["H", 0.1667, 0.6667, 0.2551], ["H", 0.3333, 0.0, 0.2551], ["H", 0.1667, 0.1667, 0.2551], ["H", 0.3333, 0.5, 0.2551], ["H", 0.5, 0.8333, 0.2551], ["H", 0.5, 0.3333, 0.2551], ["H", 0.6667, 0.6667, 0.2551], ["H", 0.8333, 0.0, 0.2551], ["H", 0.6667, 0.1667, 0.2551], ["H", 0.8333, 0.5, 0.2551], ["H", 0.0, 0.8333, 0.2551], ["H", 0.0, 0.3333, 0.2551], ["O", 0.2715, 0.0992, 0.683], ["Sc", 0.4758, 0.1963, 0.7109], ["O", 0.8699, 0.3444, 0.9094], ["O", 0.6686, 0.3372, 0.9635], ["O", 0.4574, 0.3521, 0.852], ["O", 0.6607, 0.8246, 0.6297], ["Sc", 0.0485, 0.353, 0.8833], ["O", 0.8037, 0.1599, 0.7908], ["O", 0.303, 0.8117, 0.8963], ["O", 0.2379, 0.0065, 0.8548], ["Nb", 0.7124, 0.7663, 0.823], ["O", 0.0097, 0.5082, 0.6308], ["O", 0.8318, 0.6659, 0.6311], ["Sc", 0.4445, 0.4904, 0.7182], ["O", 0.5308, 0.08, 0.8569], ["O", 0.3304, 0.1573, 0.9647], ["O", 0.4052, 0.462, 0.9027], ["O", 0.1093, 0.256, 0.6822], ["O", 0.1729, 0.3364, 0.6292], ["Sc", 0.6779, 0.8262, 0.7104], ["Sc", 0.2774, 0.2703, 0.6601], ["O", 0.645, 0.6468, 0.8536], ["Sc", 0.2603, 0.1905, 0.8403], ["Sc", 0.8709, 0.4129, 0.7111], ["Sc", 0.9474, 0.1424, 0.7087], ["O", 0.6723, 0.2526, 0.7351], ["O", 0.8442, 0.9532, 0.8361], ["Sc", 0.7048, 0.225, 0.8806], ["O", 0.823, 0.5155, 0.6823], ["O", 0.1707, 0.8391, 0.9627], ["O", 0.507, 0.9661, 0.7664], ["O", 0.1643, 0.4919, 0.9163], ["O", 0.9995, 0.0014, 0.6291], ["Sc", 0.8579, 0.8533, 0.6544], ["O", 0.051, 0.056, 0.7318], ["O", 0.7521, 0.9271, 0.9087], ["O", 0.2652, 0.3757, 0.7476], ["O", 0.3255, 0.661, 0.963], ["Nb", 0.4875, 0.6755, 0.6551], ["O", 0.9956, 0.6476, 0.9143], ["O", 0.3303, 0.0918, 0.9111], ["O", 0.3487, 0.5407, 0.683], ["O", 0.5077, 0.0146, 0.9645], ["Sc", 0.3336, 0.4958, 0.9417], ["Nb", 0.1287, 0.4307, 0.7608], ["O", 0.8075, 0.9778, 0.6811], ["Sc", 0.0152, 0.3456, 0.6556], ["O", 0.8952, 0.5533, 0.7466], ["Sc", 0.1551, 0.9975, 0.94], ["Sc", 0.9584, 0.1837, 0.8229], ["O", 0.7958, 0.7604, 0.7346], ["O", 0.9629, 0.3095, 0.7397], ["O", 0.6609, 0.3442, 0.6301], ["Sc", 0.6611, 0.4855, 0.6574], ["Sc", 0.9342, 0.0239, 0.8858], ["O", 0.4894, 0.4969, 0.9645], ["Sc", 0.6781, 0.0682, 0.6618], ["Nb", 0.5594, 0.477, 0.8843], ["O", 0.8768, 0.2521, 0.854], ["Sc", 0.2801, 0.6792, 0.7034], ["O", 0.6471, 0.6706, 0.6783], ["Sc", 0.8171, 0.5072, 0.9306], ["Nb", 0.3679, 0.9922, 0.8807], ["O", 0.3512, 0.6701, 0.6282], ["Sc", 0.6613, 0.9915, 0.9392], ["Sc", 0.9874, 0.3206, 0.9425], ["O", 0.3325, 0.1612, 0.6295], ["O", 0.1002, 0.217, 0.8565], ["O", 0.7892, 0.6838, 0.7964], ["O", 0.9913, 0.9833, 0.9646], ["O", 0.1661, 0.3366, 0.9648], ["O", 0.1552, 0.1582, 0.8013], ["O", 0.4762, 0.3683, 0.6883], ["O", 0.5569, 0.7522, 0.8017], ["O", 0.6714, 0.8352, 0.9638], ["Sc", 0.3427, 0.9955, 0.655], ["O", 0.8298, 0.6609, 0.9637], ["O", 0.4865, 0.695, 0.7327], ["Sc", 0.5057, 0.1813, 0.9393], ["O", 0.5257, 0.0966, 0.6821], ["O", 0.096, 0.3945, 0.7983], ["O", 0.01, 0.1987, 0.9103], ["O", 0.5087, 0.0012, 0.6295], ["Sc", 0.1393, 0.9487, 0.7093], ["Sc", 0.2044, 0.1591, 0.7607], ["O", 0.839, 0.178, 0.6302], ["O", 0.3166, 0.0857, 0.7398], ["O", 0.2296, 0.6319, 0.7514], ["O", 0.4971, 0.5074, 0.6308], ["O", 0.9933, 0.4981, 0.9634], ["O", 0.2319, 0.8236, 0.6893], ["O", 0.0795, 0.5314, 0.6896], ["O", 0.9995, 0.9194, 0.9094], ["O", 0.9849, 0.8228, 0.6812], ["O", 0.845, 0.2437, 0.6853], ["Nb", 0.7656, 0.6094, 0.7571], ["O", 0.7496, 0.0126, 0.7347], ["Sc", 0.4412, 0.7621, 0.7695], ["Sc", 0.0264, 0.6701, 0.663], ["Sc", 0.8132, 0.803, 0.9346], ["O", 0.1712, 0.8285, 0.6307], ["O", 0.5098, 0.8257, 0.6804], ["O", 0.5795, 0.081, 0.9113], ["O", 0.7145, 0.6183, 0.9093], ["Nb", 0.6937, 0.1162, 0.7584], ["Sc", 0.1701, 0.6808, 0.931], ["O", 0.6188, 0.3463, 0.9007], ["O", 0.5784, 0.4687, 0.7465], ["O", 0.8211, 0.1533, 0.9646]]}, "definitions": "The barrier for holes is the channel's valence edge less the insulator's, and that for electrons is the insulator's conduction edge less the channel's. By our own rule, the glass's valence edge passes over one filled level for every 20 anions, which in oxides usually puts it 0.2 to 0.7 eV under the highest, and with nitrogen can put it further. Its conduction edge passes over up to as many empty levels that are spread over fewer than ten atoms.", "run_times": ["r²SCAN and HSE06 on the channel's crystal (8 atoms): 8 s on 16 vCPUs (Intel Xeon).", "melt, quench and vibrations of the glass with PET-MAD, 6 runs (108 atoms): 2,754 to 2,903 s each on 4 vCPUs (AMD EPYC).", "r²SCAN relaxation of the glass in the DFT code, 6 runs (108 atoms): 147 to 1,071 s each on 16 vCPUs (AMD EPYC, Intel Xeon).", "levels of the glass in the DFT code, once with HSE06 and twice with dielectric-dependent PBE0, 6 runs (108 atoms): 247 to 573 s each on 16 vCPUs (AMD EPYC, Intel Xeon).", "melt and quench of the insulator on the channel with PET-MAD, 10 runs (277 atoms): 581 to 1,814 s each on 16 vCPUs (AMD EPYC, Intel Xeon).", "r²SCAN relaxation of the stack in the DFT code, 10 runs (373 atoms): 187 to 442 s each on 16 vCPUs (Intel Xeon)."]}